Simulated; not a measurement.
{"formula": "Sr4Pd4Al", "space_group": "P4_2/n", "property": "Bader charges", "method": {"name": "r²SCAN, with Bader's analysis of the density", "program": "our DFT code", "known_error": "In our tests on over 100 crystals, our DFT code's and VASP's mean charges of an element differed by 0.01 e in the median, and by about 0.3 e at most, in perchlorates, where our DFT code's match a calculation with all the electrons."}, "notes": ["A Bader charge is not an oxidation state: in a salt it's usually smaller, and in an alloy it also counts how the atoms share the space.", "Our own script averages the atoms' charges, and gives any maximum of the density on a bond between two like atoms of a non-metal or metalloid to those atoms.", "Electrons between the atoms, as in an electride, count as an atom's unless the density has a maximum there."], "structure": {"origin_choice": 2, "cell": {"a": 8.908, "c": 6.146}, "sites": [["Sr", "8g", 0.0364, 0.6849, 0.1151], ["Pd", "8g", 0.0267, 0.3687, 0.3931], ["Al", "2a", 0.25, 0.25, 0.25]], "relaxed_in": "r²SCAN", "starting_structure": "a calculated one from the Alexandria database"}, "values": {"mean_charges_e": {"Sr": 1.29, "Pd": -1.67, "Al": 1.49}, "mean_basin_volumes_Å3": {"Sr": 21.9, "Pd": 36.3, "Al": 11.1}}, "ground_state": {"method": "r²SCAN", "program": "our DFT code", "energy_above_hull_meV_per_atom": 74, "magnetic_order": "none"}, "run_times": {"this_property": ["Our DFT code, r²SCAN single point with Bader charges (18 atoms, 180 k-points): 25 s on 16 vCPUs (Intel Xeon)."]}}